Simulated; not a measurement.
{"formula": "Cu2CdGeTe2Se2", "space_group": "Fmm2", "property": "surface energy and work function", "of": {"face": "(1 1 1)", "terminations": ["half a plane of Se, with Cu at 0.67 Å beneath it as cut", "half a plane of Se, with Cd at 0.78 Å beneath it as cut"]}, "method": {"name": "r²SCAN+rVV10 on a slab", "program": "dft", "known_error": "In our r²SCAN tests, work functions were 0.2 eV too low on average and up to 0.7 (37 faces of 16 crystals), and five elements' mean surface energies within 21% of measurement; compounds' are untested."}, "notes": ["The surface stress is rough: in our test on one face of a metal, it went from 0.8 to 1.9 N/m with the mesh and the thickness.", "The cut leaves half of one plane on each side, and a face that ends in a whole plane can have very different values.", "The slab's two sides differ, so its energy and stress are their means, and any pair of numbers is in the order of the terminations.", "The slab is bare and stoichiometric. A learned potential (PET-OMat) chose its cut and starting positions, from which r²SCAN+rVV10 relaxed it, with its middle held. A reconstruction may have been missed, and no other thickness was tried.", "The values leave out spin–orbit coupling.", "The remaining notes are on the crystal's structure and ground state.", "r²SCAN+rVV10 puts Cu's and Ag's filled d levels too high, so such a compound's gap is typically 0.6 to 1.1 eV too narrow, and can close."], "caution": "Some of these results are doubtful; see the notes after them.", "structure": {"cell": {"a": 8.407, "b": 8.452, "c": 11.439}, "sites": [["Cu", "8b", 0.25, 0.25, 0], ["Cd", "4a", 0, 0, 0.2255], ["Ge", "4a", 0, 0, 0.732], ["Te", "8c", 0, 0.2381, 0.8752], ["Se", "8d", 0.2285, 0, 0.6016]], "relaxed_in": "r²SCAN+rVV10", "starting_structure": "a calculated one from the Open Quantum Materials Database", "slab": {"atoms": 48, "thickness_A": 15.9, "surface_cell": {"a": 7.11, "b": 11.01, "gamma": 79.1}}}, "values": {"mean_surface_energy_J_per_m2": 0.62, "work_function_eV": [5.47, 4.98], "mean_tensile_surface_stress_averaged_over_directions_N_per_m": 0.3, "outer_atoms_move_out_from_slab_middle_A": [{"Se": -0.15}, {"Se": 0.16}]}, "ground_state": {"method": "r²SCAN+rVV10", "program": "dft", "energy_above_hull_meV_per_atom": 30, "magnetic_order": "none"}, "notes_on_the_results": {"notes": ["Relaxing forms new Cd–Se bonds of 2.65 Å in place of severed ones.", "It moves Cd atoms by up to 2.2 Å, so the values are of a face that has rearranged, and may no longer end as it was cut.", "The cut breaks 2.6 Cd–Te (2.80 Å), 2.6 Cu–Se (2.42 Å), 2.6 Cu–Te (2.54 Å), 1.3 Cd–Se (2.69 Å) and 1.3 Ge–Se (2.43 Å) bonds per nm², for the two new faces together.", "Another cut of this face gives 0.55 J/m², as the mean of its two sides."]}, "run_times": {"this_property": ["The learned potential PET-OMat, first guess at the structure, which DFT may not use (8 atoms): 9 s on 4 vCPUs (AMD EPYC).", "The learned potential PET-OMat, screening and relaxations of candidate slabs, 3 runs (at most 112 atoms): from 39 s (1 face) to 4.5 min (13 faces) on 16 vCPUs (AMD EPYC), summing to 6.5 min.", "r²SCAN+rVV10 relaxation in a fixed cell, 4 runs (cell with vacuum): from 61 s (24 atoms, 36 k-points, 5 steps) to 7.5 min (48 atoms, 24 k-points, 13 steps) on 16 vCPUs (AMD EPYC), summing to 14 min.", "r²SCAN+rVV10 single point, 7 runs: from 24 s (8 atoms, 1,024 k-points) to 3.1 min (48 atoms, 40 k-points, cell with vacuum) on 16 vCPUs (AMD EPYC), summing to 11 min.", "r²SCAN+rVV10 single point with band energies, 2 runs (cell with vacuum): 1.9 min (24 atoms, 100 k-points, bands at 38 k-points) and 4.0 min (48 atoms, 40 k-points, bands at 17 k-points) on 16 vCPUs (AMD EPYC).", "Together these used 9.9 vCPU-hours.", "These runs were for 4 cuts of its faces together."]}}